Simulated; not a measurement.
{"formula": "BaGe2F6", "space_group": "C2/c", "property": "lattice thermal conductivity", "of": {"temperature_K": 600}, "method": {"name": "the phonons' Boltzmann equation with three-phonon, four-phonon and isotope scattering, and wave-like tunnelling between branches, on forces from r²SCAN", "program": "The DFT code, phono3py 4.13 and FourPhonon 1.3, with our own scripts for the force constants", "known_error": "In our tests near 300 K, some in PBEsol, crystals that were too anharmonic for this method or had imaginary modes came out at 0.3 to 4 times the measured value."}, "notes": ["The crystal is taken as perfectly ordered, and any mixing of its elements on one kind of site, as in a solid solution, would usually lower the conductivity, and greatly if their masses differ widely.", "An element's sites are numbered in the order in which the structure lists them.", "Wavevectors q are in the reciprocal axes of the conventional cell.", "The remaining notes are on the crystal's structure and ground state.", "The gap of a halide in r²SCAN is typically 25 to 35% too narrow, by our tests."], "caution": "Some of these results are doubtful; see the notes after them.", "values": {"conductivity_W_per_m_K": null}, "structure": {"cell": {"a": 11.579, "b": 8.097, "c": 8.505, "beta": 126.75}, "sites": [["Ba", "4e", 0, 0.1492, 0.25], ["Ge", "8f", 0.1665, 0.3982, 0.7481], ["F", "8f", 0.1075, 0.3884, 0.1582], ["F", "8f", 0.141, 0.031, 0.0837], ["F", "8f", 0.1976, 0.3661, 0.5592]], "relaxed_in": "r²SCAN", "starting_structure": "a calculated one from the Alexandria database"}, "ground_state": {"method": "r²SCAN", "program": "dft", "energy_above_hull_meV_per_atom": 60, "magnetic_order": "none"}, "notes_on_the_results": {"notes": ["The conductivity isn't settled, since at 600 K the calculated widths of its phonons are on average 18.2% of their frequencies, counting none as over 100%, and we trust this perturbation theory only up to 8%. Without four-phonon scattering, whose calculated rates are unsure once they are so high, the mean width would be 10.3%. The fitted force constants give no imaginary phonon.", "The solution itself came to 0.57 W/(m K), as a mean over directions. That and the figures below may be far off, and count as no values. In our tests, crystals that were too anharmonic mostly came out at 0.4 to 0.9 times their measured conductivities, but CuI at 4 times. The force constants were fitted to the forces in 78 randomly displaced supercells, with Born charges found by perturbation theory with r²SCAN.", "By direction, the solution came to 0.57 W/(m K) along a, 0.54 along b and 0.54 along c, and its principal values are 0.52, 0.54 and 0.67. The lowest lies 19° from c.", "The heat capacity is 2.25 MJ/(m³ K). In displacements as large as classical thermal motion's, the cubic forces are 30% of the harmonic ones. The strongest bonds set that figure, which says little of a loosely held atom. Over all the modes, most of which carry little heat, the phonons' widths are on average 18.2% of their frequencies, and would be 10.3% without four-phonon scattering. Four-phonon collisions make 33% of the scattering of those that carry the heat.", "Half of the heat is carried by phonons below 29 cm⁻¹, and nine tenths below 158, in a spectrum that reaches 578 and whose widest gap runs from 322 to 409. Half is carried by free paths of over 3.1 nm, in modes that hold 0.65% of the heat capacity. Half is carried by phonons that are faster than 1.7 km/s, and half by those that live longer than 1.6 ps. These medians follow whichever modes still carry the heat, so more scattering can raise them.", "By frequency, in steps of 50 cm⁻¹ from zero, the shares of the heat are 72, 13, 4, 1, 1, 1, 1, 0 and 2%, with 4% above 450. By branch, counted from the lowest at each wavevector, the first 6 carry 27, 23, 20, 6, 2 and 1%, and the other 48 together 21%.", "These are the 8 modes with the largest shares of the heat on this mesh of 350 wavevectors, each with its number of equivalent wavevectors, its frequency, speed and lifetime, and their joint share: branch 3 at q = (0, 1/7, 0), ×2, 15 cm⁻¹, 2.6 km/s, 13 ps, 4.9%; branch 1 at q = (1/5, 1/7, −1/5), ×4, 11 cm⁻¹, 2.0 km/s, 7.0 ps, 3.7%; branch 3 at q = (1/5, 0, −1/5), ×2, 23 cm⁻¹, 2.8 km/s, 4.4 ps, 2.8%; branch 2 at q = (1/5, 0, 0), ×2, 16 cm⁻¹, 2.3 km/s, 6.6 ps, 2.6%; branch 2 at q = (1/5, 1/7, 0), ×4, 21 cm⁻¹, 2.2 km/s, 4.0 ps, 2.3%; branch 2 at q = (1/5, 1/7, −1/5), ×4, 19 cm⁻¹, 2.0 km/s, 3.9 ps, 2.0%; branch 3 at q = (1/5, 1/7, −1/5), ×4, 32 cm⁻¹, 2.6 km/s, 2.2 ps, 1.9%; branch 2 at q = (0, 1/7, 0), ×2, 13 cm⁻¹, 2.2 km/s, 6.9 ps, 1.8%. The modes nearest Γ also stand for the longer waves that the mesh misses, so their shares, and those of the lowest frequencies, depend on the mesh. The four-phonon rates are sampled at random, so the lifetime and share of a mode that is scattered mostly that way can be far off.", "It would be 20% higher without four-phonon scattering, the same with one isotope of each element, and the same by relaxation times, which treat every collision as resisting the flow. Tunnelling between modes gives 67% of it, or 0.38 W/(m K), which is left out of the shares of the heat above. Our own correction for the longest sound waves, which phono3py's mesh samples poorly, gives 5% of the conductivity. In grains of 100 nm, whose walls scatter every phonon, it is 0.56 W/(m K), or 98% as much. That includes 0.38 W/(m K) of tunnelling, which was calculated again with the walls' scattering added to the modes' widths. Of the heat in those grains, tunnelling aside, half is carried below 30 cm⁻¹ and nine tenths below 171, and the lowest three branches carry 68%. With tunnelling, the conductivity within such a grain is 0.56 W/(m K) along a, 0.52 along b and 0.53 along c. Tunnelling isn't calculated again for the mean values without four-phonon scattering and with one isotope of each element, but is held at 0.38 W/(m K).", "By the fitted force constants, the lowest optical mode at Γ is 42 cm⁻¹, with 49% of its kinetic energy on Ge and 45% on F (21% on F2 and 16% on F1); and the lowest mode of the waves that double the cell, at q = (1/2, 1/2, 1/2), is 22 cm⁻¹, with 47% of its kinetic energy on Ba, 29% on Ge and 24% on F (10% on F3). Under 40 cm⁻¹ the fit can be off by tens of cm⁻¹, and can hide a weak instability. A mode can be low because its atoms are heavy, so these shares needn't show which atom is held most loosely.", "At 600 K its phonons are strongly damped. Heat then also shifts their frequencies, which is left out, and can change the value by a third or more.", "A separate calculation of its harmonic spectrum, by frozen waves, found no imaginary mode at its own wavevectors."]}, "run_times": {"this_property": ["Drawing of randomly displaced supercells: 2 s on 4 vCPUs (AMD EPYC).", "r²SCAN single point, 52 runs: from 6 s (90 atoms, 2 k-points) to 19 s (90 atoms, 6 k-points) on 16 vCPUs (AMD EPYC), summing to 8.3 min.", "r²SCAN single point, 30 runs: from 12 s (72 atoms, 2 k-points) to 22 s (54 atoms, 4 k-points) on 4 vCPUs (AMD EPYC), summing to 8.6 min.", "r²SCAN DFPT permittivity and Born charges with their ground state (18 atoms, 32 k-points, further k-points of its own for the field's response): 12 s on 16 vCPUs (AMD EPYC).", "phono3py and FourPhonon, phonon Boltzmann transport with three-phonon scattering and randomly sampled four-phonon processes, after a fit of force constants to given forces (18 atoms, 350 three-phonon q-points): 4.5 min on 16 vCPUs (AMD EPYC).", "Together these used 4.0 vCPU-hours."]}}